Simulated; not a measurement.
{"formula": "Rb4AuHBr2", "space_group": "P2/m", "property": "spin–orbit splittings at the band edges", "method": {"name": "r²SCAN with spin–orbit coupling", "program": "dft", "known_error": "In our tests on 11 semiconductors with no atom heavier than tellurium, r²SCAN's split-off energies were typically 5% under the measured ones (in Carrier and Wei, arXiv:cond-mat/0403409), while its gaps are usually too narrow, and its spin splittings have had only one test against measurement (Sakano et al., arXiv:1205.3005)."}, "notes": ["The bands, and so the gap, were made self-consistent with spin–orbit coupling, with no atom moved.", "The crystal has an inversion, which with time reversal keeps every level twofold, so no band's spins are split.", "Coordinates of k are in the reciprocal axes of the conventional cell.", "The remaining notes are on the crystal's structure and ground state.", "In our tests on compounds of Rh, Ir, Pd, Pt or Au with oxygen or a halogen, the gap in r²SCAN+rVV10 was typically 30 to 50% narrower than HSE06's, which may itself be too wide.", "With spin–orbit coupling a gap in r²SCAN+rVV10 is usually too narrow, so it needn't be nearer the real one than the gap without."], "structure": {"cell": {"a": 8.204, "b": 4.713, "c": 8.219, "beta": 109.2}, "sites": [["Rb", "2m", 0.2331, 0, 0.7323], ["Rb", "2n", 0.2407, 0.5, 0.2613], ["Au", "1a", 0, 0, 0], ["H", "1f", 0, 0.5, 0.5], ["Br", "1e", 0.5, 0.5, 0], ["Br", "1g", 0.5, 0, 0.5]], "relaxed_in": "r²SCAN+rVV10", "starting_structure": "a calculated one from the Alexandria database"}, "values": {"r²SCAN_gap_without_the_coupling_eV": 2.89, "r²SCAN_gap_with_the_coupling_eV": 2.77, "valence_top_at": "zone-boundary point k = (0, 0.5, 0.5)", "conduction_bottom_at": "zone-boundary point k = (0, 0.5, 0.5)", "valence_spin_splitting_meV": 0, "valence_spin_splitting_coefficient_α_eV_Å": 0, "conduction_spin_splitting_meV": 0, "conduction_spin_splitting_coefficient_α_eV_Å": 0}, "ground_state": {"method": "r²SCAN+rVV10", "program": "dft", "energy_above_hull_meV_per_atom": 58, "magnetic_order": "none"}, "notes_on_the_results": {"notes": ["Without the coupling, neither edge is a threefold level that lies clear of the other bands, so no split-off energy is given."]}, "run_times": {"this_property": ["r²SCAN single point, 2 runs (8 atoms): 12 s (32 k-points) and 18 s (120 k-points) on 4 vCPUs (Intel Xeon).", "r²SCAN single point with band energies (8 atoms, 32 k-points, bands at 95 k-points): 9 s on 16 vCPUs (Intel Xeon).", "r²SCAN single point with band energies (8 atoms, 32 k-points, bands at 45 k-points): 20 s on 4 vCPUs (Intel Xeon).", "r²SCAN+SOC single point with band energies (8 atoms, 32 k-points, with a search for the band edges over many further k-points): 10 s on 16 vCPUs (Intel Xeon).", "Together these used 8.4 vCPU-minutes."]}}